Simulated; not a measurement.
{"material": "amorphous Si₃N₄ on GaN", "family": "amorphous insulators on GaN and silicon carbide", "design": {"channel": "GaN", "host": "Si", "guest": null, "share": 0.4, "nitrogen": 1}, "what": "one cell of amorphous Si₃N₄", "formula": "N76Si57", "method": "Quenched from the melt with the learned potential PET-MAD, which also gave the vibrations, and relaxed with its cell in r²SCAN (our DFT code). The gap with vibrations is from one snapshot, so its difference from the gap at rest is noisy. A gap is at Γ. It passes over one filled level for every 20 anions, and up to as many empty ones that are spread over fewer than ten atoms. The optical permittivity is from r²SCAN in VASP.", "check_against_measurements": {"summary": "Barriers for holes were compared with 18 photoemission values from three groups, mostly of simple oxides on GaN. A change of insulator within one group's values was 0.63 eV off, against 1.03 eV for predicting no change, but among the metal oxides alone it was hardly better than predicting no change. Barriers for electrons failed the same check (1.6 eV off, no better than no change), and oxynitrides, the interface's own dipole and the other properties are unchecked.", "properties": {"barrier for holes": {"bar": "missed, with an error in a change of 0.63 eV, where 0.5 was allowed and predicting no change gives 1.03", "least_change_taken_as_resolved": "0.65 eV"}}, "failed": {"barrier for electrons": "an error in a change of 1.63 eV, against a bar of 0.50 and 1.60 for predicting no change"}}, "known_limit": "Against 12 measured cases on GaN and SiC, ten of this method's conduction edges were within about 0.8 eV, as often high as low. MgO's was about 3 eV too low, and that of an oxide of Al and Ti 1.5 eV too high. So a change in the barrier for electrons between insulators was no better than predicting none.", "caveats": ["By our own rule, a cell is partly crystallised if its cations' strongest Bragg peak is over half a perfect crystal's. Glassy ones have 0.15 to 0.4 of it, and some lie between.", "The hybrid's gaps of these glasses can miss those of real films by about 2 eV either way. Silica's is 9.9 eV against a measured 8.9 (Afanas'ev and Stesmans, 2000), and MgO's barriers on GaN are 2.3 eV for holes and 0.1 for electrons, against a measured 1.2 and 2.8 (Supardan and colleagues, 2019)."], "quench_ps": 14.1, "partly_crystallised": false, "density_g_cm3": 2.844, "optical_permittivity_zz": 3.938, "gap_ev": {"r2scan": 3.102, "hse06": 3.975, "dielectric_dependent_pbe0": 4.766, "dielectric_dependent_pbe0_with_vibrations": 4.391}, "cations": {"Si": {"anions_around": 4.0, "median_bond_angstrom": 1.742}}, "largest_force_left_ev_angstrom": 0.012, "structure_from_learned_potential": {"lattice_angstrom": [[11.598, 0.0, 0.0], [0.0, 11.598, 0.0], [0.0, 0.0, 11.598]], "sites_fractional": [["Si", 0.624, 0.3313, 0.276], ["N", 0.0877, 0.6136, 0.0732], ["Si", 0.5683, 0.6881, 0.9372], ["N", 0.8473, 0.4849, 0.0549], ["N", 0.0778, 0.4196, 0.9642], ["N", 0.0116, 0.729, 0.4667], ["Si", 0.8611, 0.1035, 0.5475], ["N", 0.7487, 0.9044, 0.7535], ["N", 0.8778, 0.5938, 0.3786], ["Si", 0.4039, 0.0639, 0.7127], ["Si", 0.4323, 0.715, 0.4355], ["N", 0.8797, 0.2847, 0.2126], ["Si", 0.4528, 0.7605, 0.6575], ["Si", 0.9803, 0.6163, 0.6956], ["Si", 0.7794, 0.285, 0.8081], ["Si", 0.5448, 0.6364, 0.1829], ["Si", 0.6483, 0.1081, 0.663], ["N", 0.0775, 0.0045, 0.3324], ["N", 0.8659, 0.8498, 0.3113], ["Si", 0.0491, 0.1252, 0.4073], ["N", 0.5386, 0.417, 0.7118], ["Si", 0.3568, 0.2643, 0.8784], ["Si", 0.6699, 0.4674, 0.6538], ["Si", 0.8334, 0.247, 0.3528], ["Si", 0.2593, 0.5691, 0.473], ["N", 0.8958, 0.3011, 0.8863], ["N", 0.1014, 0.3999, 0.1999], ["Si", 0.5399, 0.8363, 0.1839], ["Si", 0.7865, 0.3916, 0.1547], ["N", 0.885, 0.7371, 0.1104], ["N", 0.952, 0.5122, 0.5943], ["Si", 0.3995, 0.2804, 0.4173], ["N", 0.7248, 0.4375, 0.2821], ["N", 0.2551, 0.7136, 0.4656], ["N", 0.2661, 0.171, 0.9491], ["N", 0.7724, 0.7669, 0.5282], ["N", 0.4302, 0.2009, 0.7685], ["Si", 0.4115, 0.4623, 0.3064], ["N", 0.1243, 0.0075, 0.9772], ["Si", 0.6078, 0.8952, 0.774], ["Si", 0.1998, 0.0732, 0.8542], ["Si", 0.4199, 0.4745, 0.0357], ["N", 0.6781, 0.899, 0.1427], ["N", 0.1073, 0.6815, 0.6569], ["N", 0.31, 0.984, 0.8011], ["N", 0.5772, 0.2132, 0.5852], ["Si", 0.1385, 0.478, 0.0874], ["Si", 0.0424, 0.9067, 0.8956], ["Si", 0.2588, 0.3817, 0.6446], ["N", 0.131, 0.5057, 0.4159], ["N", 0.2847, 0.3695, 0.8005], ["N", 0.7008, 0.6025, 0.713], ["N", 0.5475, 0.0123, 0.7237], ["N", 0.7513, 0.1387, 0.7682], ["N", 0.5104, 0.7397, 0.0682], ["N", 0.9252, 0.2231, 0.6225], ["Si", 0.0828, 0.9995, 0.6482], ["Si", 0.6087, 0.0272, 0.1245], ["N", 0.2755, 0.4642, 0.0258], ["N", 0.3695, 0.3176, 0.5604], ["N", 0.4618, 0.3367, 0.9658], ["N", 0.4933, 0.9784, 0.2009], ["Si", 0.1967, 0.1116, 0.0677], ["N", 0.5369, 0.7766, 0.8055], ["Si", 0.6023, 0.2616, 0.0078], ["N", 0.9169, 0.9804, 0.6403], ["Si", 0.4768, 0.2915, 0.6559], ["Si", 0.8906, 0.3664, 0.5924], ["Si", 0.7814, 0.4851, 0.4053], ["N", 0.3019, 0.358, 0.3312], ["Si", 0.1559, 0.38, 0.3373], ["Si", 0.8385, 0.0215, 0.7855], ["N", 0.0502, 0.7787, 0.956], ["N", 0.3196, 0.7455, 0.7264], ["Si", 0.241, 0.871, 0.7308], ["N", 0.5042, 0.7396, 0.2939], ["N", 0.1002, 0.8415, 0.2012], ["N", 0.6874, 0.5203, 0.5129], ["N", 0.2682, 0.0573, 0.1834], ["N", 0.3551, 0.0651, 0.5818], ["N", 0.9211, 0.0011, 0.9043], ["N", 0.9119, 0.9759, 0.1392], ["N", 0.5264, 0.6706, 0.5672], ["Si", 0.2307, 0.6273, 0.7122], ["N", 0.0589, 0.1685, 0.0996], ["Si", 0.6726, 0.6569, 0.5714], ["Si", 0.7863, 0.6275, 0.0738], ["Si", 0.8161, 0.857, 0.1662], ["Si", 0.9795, 0.0577, 0.0356], ["N", 0.6608, 0.3285, 0.8891], ["N", 0.8556, 0.3624, 0.4483], ["N", 0.4279, 0.845, 0.5324], ["N", 0.6864, 0.2108, 0.3422], ["N", 0.7739, 0.3721, 0.686], ["Si", 0.138, 0.7634, 0.5339], ["Si", 0.5502, 0.4212, 0.8599], ["N", 0.4594, 0.1443, 0.3752], ["Si", 0.0672, 0.6359, 0.9243], ["N", 0.8996, 0.1254, 0.4066], ["N", 0.0959, 0.1035, 0.5402], ["Si", 0.8727, 0.7412, 0.4119], ["N", 0.1273, 0.3395, 0.6199], ["N", 0.18, 0.5834, 0.8426], ["N", 0.7147, 0.0669, 0.5359], ["Si", 0.2048, 0.4478, 0.8935], ["Si", 0.3902, 0.0458, 0.2829], ["N", 0.1004, 0.8958, 0.7662], ["N", 0.1099, 0.116, 0.7486], ["Si", 0.9323, 0.4279, 0.9359], ["N", 0.5092, 0.5467, 0.9322], ["N", 0.8916, 0.7335, 0.7291], ["Si", 0.1951, 0.9486, 0.265], ["N", 0.1892, 0.8995, 0.5816], ["N", 0.7223, 0.672, 0.9383], ["N", 0.456, 0.5145, 0.1734], ["Si", 0.0261, 0.2719, 0.2017], ["N", 0.3082, 0.9486, 0.3608], ["Si", 0.8341, 0.8398, 0.6462], ["Si", 0.3236, 0.9483, 0.5096], ["N", 0.9379, 0.5675, 0.8476], ["Si", 0.6076, 0.1505, 0.4509], ["N", 0.279, 0.5263, 0.6182], ["Si", 0.9847, 0.9232, 0.2609], ["N", 0.0863, 0.2478, 0.3389], ["N", 0.6068, 0.1186, 0.0221], ["Si", 0.0025, 0.572, 0.4608], ["Si", 0.0366, 0.7475, 0.1035], ["N", 0.3871, 0.5686, 0.3992], ["N", 0.6505, 0.3265, 0.1279], ["N", 0.686, 0.6331, 0.1735], ["Si", 0.0738, 0.2125, 0.6403], ["N", 0.5099, 0.3648, 0.3564], ["Si", 0.7987, 0.6489, 0.8142]]}, "structure_after_r2scan": {"lattice_angstrom": [[11.631, -0.196, 0.025], [-0.196, 11.756, -0.068], [0.025, -0.068, 11.384]], "sites_fractional": [["Si", 0.6234, 0.3297, 0.2766], ["N", 0.0901, 0.6174, 0.077], ["Si", 0.5703, 0.6853, 0.9357], ["N", 0.8454, 0.4874, 0.0548], ["N", 0.0763, 0.4263, 0.9633], ["N", 0.0143, 0.728, 0.4646], ["Si", 0.8568, 0.103, 0.546], ["N", 0.7467, 0.9046, 0.7531], ["N", 0.88, 0.5921, 0.3768], ["Si", 0.405, 0.0625, 0.7171], ["Si", 0.4345, 0.715, 0.4365], ["N", 0.8785, 0.2849, 0.208], ["Si", 0.4544, 0.762, 0.6593], ["Si", 0.9794, 0.6203, 0.695], ["Si", 0.7785, 0.2845, 0.8074], ["Si", 0.5483, 0.6381, 0.1858], ["Si", 0.6459, 0.1066, 0.6653], ["N", 0.0773, 0.0075, 0.3326], ["N", 0.8658, 0.8465, 0.313], ["Si", 0.0464, 0.1279, 0.4053], ["N", 0.5399, 0.4138, 0.7102], ["Si", 0.3531, 0.2665, 0.8793], ["Si", 0.673, 0.4634, 0.6535], ["Si", 0.8325, 0.2468, 0.3508], ["Si", 0.26, 0.5699, 0.4729], ["N", 0.8937, 0.3054, 0.8881], ["N", 0.1016, 0.401, 0.1997], ["Si", 0.5387, 0.8362, 0.1843], ["Si", 0.786, 0.3885, 0.1516], ["N", 0.8866, 0.7376, 0.1087], ["N", 0.9544, 0.5134, 0.5943], ["Si", 0.3974, 0.2796, 0.4151], ["N", 0.7253, 0.4359, 0.2799], ["N", 0.2569, 0.7122, 0.4653], ["N", 0.263, 0.1735, 0.9513], ["N", 0.7734, 0.7613, 0.5285], ["N", 0.4259, 0.2008, 0.7703], ["Si", 0.4141, 0.462, 0.3094], ["N", 0.1216, 0.0069, 0.9792], ["Si", 0.6066, 0.897, 0.7805], ["Si", 0.1972, 0.0737, 0.8548], ["Si", 0.4209, 0.4744, 0.0367], ["N", 0.6782, 0.9006, 0.1416], ["N", 0.1091, 0.6842, 0.6587], ["N", 0.3055, 0.9862, 0.8034], ["N", 0.5766, 0.2105, 0.5885], ["Si", 0.1383, 0.4835, 0.0891], ["Si", 0.0397, 0.904, 0.8943], ["Si", 0.2593, 0.3835, 0.6449], ["N", 0.1317, 0.5067, 0.4147], ["N", 0.285, 0.3706, 0.8015], ["N", 0.7021, 0.5985, 0.7149], ["N", 0.5462, 0.0119, 0.7326], ["N", 0.7532, 0.1376, 0.7688], ["N", 0.5139, 0.7359, 0.0691], ["N", 0.9242, 0.223, 0.621], ["Si", 0.0833, 0.0018, 0.6453], ["Si", 0.608, 0.0238, 0.1169], ["N", 0.276, 0.4683, 0.0277], ["N", 0.3674, 0.3148, 0.5614], ["N", 0.4597, 0.3367, 0.9687], ["N", 0.4922, 0.9753, 0.1961], ["Si", 0.1946, 0.1127, 0.0704], ["N", 0.5387, 0.7745, 0.8065], ["Si", 0.5981, 0.2572, 0.0054], ["N", 0.9138, 0.9815, 0.6374], ["Si", 0.4755, 0.2882, 0.6558], ["Si", 0.8948, 0.3662, 0.5919], ["Si", 0.7837, 0.4827, 0.4046], ["N", 0.3013, 0.359, 0.3325], ["Si", 0.1561, 0.3805, 0.3379], ["Si", 0.8377, 0.0223, 0.7838], ["N", 0.0554, 0.7782, 0.9545], ["N", 0.3188, 0.7516, 0.7268], ["Si", 0.2383, 0.8724, 0.7298], ["N", 0.505, 0.7414, 0.2957], ["N", 0.0995, 0.844, 0.2032], ["N", 0.6876, 0.5176, 0.5118], ["N", 0.2681, 0.06, 0.1847], ["N", 0.3664, 0.0602, 0.5804], ["N", 0.9213, 0.9988, 0.9025], ["N", 0.9118, 0.9728, 0.1403], ["N", 0.5278, 0.6732, 0.5682], ["Si", 0.2317, 0.6307, 0.7117], ["N", 0.058, 0.1674, 0.1007], ["Si", 0.6714, 0.6522, 0.5727], ["Si", 0.7864, 0.6274, 0.0776], ["Si", 0.8141, 0.8535, 0.166], ["Si", 0.979, 0.0549, 0.0362], ["N", 0.6572, 0.3236, 0.8858], ["N", 0.858, 0.3632, 0.446], ["N", 0.4291, 0.8422, 0.533], ["N", 0.6846, 0.2132, 0.3439], ["N", 0.7761, 0.3714, 0.6849], ["Si", 0.1408, 0.7634, 0.5325], ["Si", 0.5515, 0.4183, 0.8604], ["N", 0.4581, 0.1458, 0.3717], ["Si", 0.0705, 0.6359, 0.9249], ["N", 0.8969, 0.1265, 0.4031], ["N", 0.0961, 0.1063, 0.539], ["Si", 0.8748, 0.737, 0.4117], ["N", 0.126, 0.3404, 0.6201], ["N", 0.1828, 0.5842, 0.8431], ["N", 0.7094, 0.0667, 0.534], ["Si", 0.2057, 0.451, 0.8928], ["Si", 0.3911, 0.0443, 0.2788], ["N", 0.0975, 0.8993, 0.762], ["N", 0.1092, 0.1174, 0.7493], ["Si", 0.9311, 0.433, 0.9352], ["N", 0.5113, 0.5439, 0.9311], ["N", 0.8922, 0.7362, 0.7307], ["Si", 0.1938, 0.9507, 0.2666], ["N", 0.1916, 0.9011, 0.5779], ["N", 0.723, 0.6714, 0.9411], ["N", 0.4606, 0.5145, 0.1755], ["Si", 0.0241, 0.2738, 0.199], ["N", 0.31, 0.9454, 0.3577], ["Si", 0.8327, 0.8386, 0.6472], ["Si", 0.3297, 0.9443, 0.5082], ["N", 0.9383, 0.5711, 0.8475], ["Si", 0.6049, 0.1501, 0.4512], ["N", 0.2787, 0.5276, 0.6194], ["Si", 0.9838, 0.923, 0.2619], ["N", 0.0837, 0.2503, 0.3379], ["N", 0.6021, 0.1159, 0.015], ["Si", 0.0044, 0.5723, 0.4583], ["Si", 0.0375, 0.7481, 0.1046], ["N", 0.3883, 0.5698, 0.3998], ["N", 0.649, 0.3218, 0.1265], ["N", 0.6895, 0.6374, 0.1828], ["Si", 0.0719, 0.2131, 0.6419], ["N", 0.5089, 0.3645, 0.3564], ["Si", 0.7999, 0.6496, 0.816]]}, "run_times": ["r²SCAN and HSE06 on the channel's crystal in our DFT code (4 atoms): 11 s on 16 vCPUs (Intel Xeon).", "melt, quench and vibrations of the glass with PET-MAD, 6 runs (133 atoms): 1,193 to 2,616 s each on 4 vCPUs (AMD EPYC, Intel Xeon).", "r²SCAN relaxation of the glass in our DFT code, 4 runs (133 atoms): 79 to 290 s each on 16 vCPUs (AMD EPYC, Intel Xeon).", "levels of the glass in our DFT code, once with HSE06 and twice with dielectric-dependent PBE0, 4 runs (133 atoms): 159 to 554 s each on 16 vCPUs (AMD EPYC).", "r²SCAN relaxation of the glass in our DFT code, with no result, 2 runs: 426 to 489 s each on 16 vCPUs (AMD EPYC, Intel Xeon).", "melt and quench of the insulator on the channel with PET-MAD, 10 runs (314 atoms): 800 to 1,929 s each on 16 vCPUs (AMD EPYC, Intel Xeon).", "r²SCAN relaxation of the stack in our DFT code, 10 runs (404 atoms): 319 to 2,938 s each on 16 vCPUs (AMD EPYC, Intel Xeon)."]}